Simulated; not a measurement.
{"material": "amorphous Ga₀.₈Sc₀.₂O₁.₀₉N₀.₂₇ on GaN", "family": "amorphous insulators on GaN and silicon carbide", "design": {"channel": "GaN", "host": "Ga", "guest": "Sc", "share": 0.2, "nitrogen": 0.2}, "what": "one periodic stack of amorphous Ga₀.₈Sc₀.₂O₁.₀₉N₀.₂₇ and GaN(0001), with two interfaces", "formula": "Ga164Sc11H18N137O66", "method": "Quenched from the melt with the learned potential PET-MAD, and partly relaxed in r²SCAN with the channel's inner planes held. The barriers use this stack's line-up, HSE06 edges for the channel, and dielectric-dependent PBE0 edges for the vibrating glass. The channel is two mirrored halves, whose backs are capped with hydrogen and face each other across a gap.", "check_against_measurements": {"summary": "Barriers for holes were compared with 18 photoemission values from three groups, mostly of simple oxides on GaN. A change of insulator within one group's values was 0.63 eV off, against 1.03 eV for predicting no change, but among the metal oxides alone it was hardly better than predicting no change. Barriers for electrons failed the same check (1.6 eV off, no better than no change), and oxynitrides, the interface's own dipole and the other properties are unchecked.", "properties": {"barrier for holes": {"bar": "missed, with an error in a change of 0.63 eV, where 0.5 was allowed and predicting no change gives 1.03", "least_change_taken_as_resolved": "0.65 eV"}}, "failed": {"barrier for electrons": "an error in a change of 1.63 eV, against a bar of 0.50 and 1.60 for predicting no change"}}, "known_limit": "Against 12 measured cases on GaN and SiC, ten of this method's conduction edges were within about 0.8 eV, as often high as low. MgO's was about 3 eV too low, and that of an oxide of Al and Ti 1.5 eV too high. So a change in the barrier for electrons between insulators was no better than predicting none.", "caveats": ["By our own rule, a cell is partly crystallised if its cations' strongest Bragg peak is over half a perfect crystal's. Glassy ones have 0.15 to 0.4 of it, and some lie between.", "The hybrid's gaps of these glasses can miss those of real films by about 2 eV either way. Silica's is 9.9 eV against a measured 8.9 (Afanas'ev and Stesmans, 2000), and MgO's barriers on GaN are 2.3 eV for holes and 0.1 for electrons, against a measured 1.2 and 2.8 (Supardan and colleagues, 2019)."], "against_photoemission": "This very pair wasn't compared. In the check's Ga₂O₃ on GaN, the insulator's conduction edge over the channel's valence edge is 0.38 eV below one group's measured value, and the barrier for holes is within 0.1 eV of one group's measured value. Nitrogen moves the valence edge, and this design may miss by another amount.", "quench_ps": 13.8, "partly_crystallised": false, "strongest_bragg_peak_of_the_cations": 0.204, "barriers_ev": {"electrons": 0.354, "holes": 0.585}, "r2scan_gap_at_one_k_point_ev": 0.989, "largest_force_left_ev_angstrom": 0.052, "structure_from_learned_potential": {"lattice_angstrom": [[9.567, 5.524, 0.0], [-9.567, 5.524, 0.0], [0.0, 0.0, 48.425]], "sites_fractional": [["Ga", 0.002, 0.4945, 0.581], ["Ga", 0.1673, 0.8291, 0.5785], ["Ga", 0.9947, 0.994, 0.5788], ["Ga", 0.1624, 0.3258, 0.576], ["Ga", 0.3288, 0.6583, 0.5815], ["Ga", 0.336, 0.1593, 0.5781], ["Ga", 0.497, 0.4925, 0.5771], ["Ga", 0.6656, 0.8275, 0.5806], ["Ga", 0.5008, 0.9944, 0.5779], ["Ga", 0.6672, 0.327, 0.578], ["Ga", 0.8299, 0.655, 0.5818], ["Ga", 0.8299, 0.1616, 0.5772], ["N", 0.1655, 0.661, 0.5663], ["N", 0.3338, 0.9933, 0.5649], ["N", 0.1659, 0.1583, 0.5656], ["N", 0.3307, 0.4951, 0.5655], ["N", 0.4979, 0.8243, 0.567], ["N", 0.5007, 0.3279, 0.565], ["N", 0.6676, 0.662, 0.5671], ["N", 0.8286, 0.9935, 0.5659], ["N", 0.6647, 0.1609, 0.5647], ["N", 0.8353, 0.495, 0.5667], ["N", 0.9953, 0.8252, 0.5677], ["N", 0.9966, 0.3283, 0.5652], ["Ga", 0.1668, 0.6655, 0.5262], ["Ga", 0.3334, 0.9991, 0.5252], ["Ga", 0.1667, 0.1653, 0.5254], ["Ga", 0.3332, 0.5006, 0.5254], ["Ga", 0.4996, 0.8314, 0.5263], ["Ga", 0.5001, 0.3325, 0.5252], ["Ga", 0.6678, 0.6668, 0.5263], ["Ga", 0.8324, 0.9988, 0.5256], ["Ga", 0.6662, 0.166, 0.525], ["Ga", 0.8343, 0.5, 0.5263], ["Ga", 0.9991, 0.8317, 0.5264], ["Ga", 0.9993, 0.3337, 0.5252], ["N", 0.0, 0.5, 0.5126], ["N", 0.1667, 0.8333, 0.5126], ["N", 0.0, 0.0, 0.5126], ["N", 0.1667, 0.3333, 0.5126], ["N", 0.3333, 0.6667, 0.5126], ["N", 0.3333, 0.1667, 0.5126], ["N", 0.5, 0.5, 0.5126], ["N", 0.6667, 0.8333, 0.5126], ["N", 0.5, 0.0, 0.5126], ["N", 0.6667, 0.3333, 0.5126], ["N", 0.8333, 0.6667, 0.5126], ["N", 0.8333, 0.1667, 0.5126], ["Ga", 0.0, 0.5, 0.4721], ["Ga", 0.1667, 0.8333, 0.4721], ["Ga", 0.0, 0.0, 0.4721], ["Ga", 0.1667, 0.3333, 0.4721], ["Ga", 0.3333, 0.6667, 0.4721], ["Ga", 0.3333, 0.1667, 0.4721], ["Ga", 0.5, 0.5, 0.4721], ["Ga", 0.6667, 0.8333, 0.4721], ["Ga", 0.5, 0.0, 0.4721], ["Ga", 0.6667, 0.3333, 0.4721], ["Ga", 0.8333, 0.6667, 0.4721], ["Ga", 0.8333, 0.1667, 0.4721], ["N", 0.1667, 0.6667, 0.4589], ["N", 0.3333, 1.0, 0.4589], ["N", 0.1667, 0.1667, 0.4589], ["N", 0.3333, 0.5, 0.4589], ["N", 0.5, 0.8333, 0.4589], ["N", 0.5, 0.3333, 0.4589], ["N", 0.6667, 0.6667, 0.4589], ["N", 0.8333, 1.0, 0.4589], ["N", 0.6667, 0.1667, 0.4589], ["N", 0.8333, 0.5, 0.4589], ["N", 0.0, 0.8333, 0.4589], ["N", 1.0, 0.3333, 0.4589], ["Ga", 0.1667, 0.6667, 0.4185], ["Ga", 0.3333, 1.0, 0.4185], ["Ga", 0.1667, 0.1667, 0.4185], ["Ga", 0.3333, 0.5, 0.4185], ["Ga", 0.5, 0.8333, 0.4185], ["Ga", 0.5, 0.3333, 0.4185], ["Ga", 0.6667, 0.6667, 0.4185], ["Ga", 0.8333, 1.0, 0.4185], ["Ga", 0.6667, 0.1667, 0.4185], ["Ga", 0.8333, 0.5, 0.4185], ["Ga", 0.0, 0.8333, 0.4185], ["Ga", 1.0, 0.3333, 0.4185], ["N", 0.0, 0.5, 0.4053], ["N", 0.1667, 0.8333, 0.4053], ["N", 0.0, 0.0, 0.4053], ["N", 0.1667, 0.3333, 0.4053], ["N", 0.3333, 0.6667, 0.4053], ["N", 0.3333, 0.1667, 0.4053], ["N", 0.5, 0.5, 0.4053], ["N", 0.6667, 0.8333, 0.4053], ["N", 0.5, 0.0, 0.4053], ["N", 0.6667, 0.3333, 0.4053], ["N", 0.8333, 0.6667, 0.4053], ["N", 0.8333, 0.1667, 0.4053], ["Ga", 0.0, 0.5, 0.3649], ["Ga", 0.1667, 0.8333, 0.3649], ["Ga", 0.0, 0.0, 0.3649], ["Ga", 0.1667, 0.3333, 0.3649], ["Ga", 0.3333, 0.6667, 0.3649], ["Ga", 0.3333, 0.1667, 0.3649], ["Ga", 0.5, 0.5, 0.3649], ["Ga", 0.6667, 0.8333, 0.3649], ["Ga", 0.5, 0.0, 0.3649], ["Ga", 0.6667, 0.3333, 0.3649], ["Ga", 0.8333, 0.6667, 0.3649], ["Ga", 0.8333, 0.1667, 0.3649], ["N", 0.1667, 0.6667, 0.3517], ["N", 0.3333, 1.0, 0.3517], ["N", 0.1667, 0.1667, 0.3517], ["N", 0.3333, 0.5, 0.3517], ["N", 0.5, 0.8333, 0.3517], ["N", 0.5, 0.3333, 0.3517], ["N", 0.6667, 0.6667, 0.3517], ["N", 0.8333, 1.0, 0.3517], ["N", 0.6667, 0.1667, 0.3517], ["N", 0.8333, 0.5, 0.3517], ["N", 0.0, 0.8333, 0.3517], ["N", 1.0, 0.3333, 0.3517], ["H", 0.3333, 1.0, 0.3306], ["H", 0.1667, 0.1667, 0.3306], ["H", 0.3333, 0.5, 0.3306], ["H", 0.5, 0.8333, 0.3306], ["H", 0.6667, 0.6667, 0.3306], ["H", 0.6667, 0.1667, 0.3306], ["H", 0.8333, 0.5, 0.3306], ["H", 0.0, 0.8333, 0.3306], ["H", 1.0, 0.3333, 0.3306], ["Ga", 0.0059, 0.5047, 0.0068], ["Ga", 0.1707, 0.8345, 0.0013], ["Ga", 0.0014, 0.9967, 0.9991], ["Ga", 0.1743, 0.3327, 0.999], ["Ga", 0.337, 0.6673, 0.9982], ["Ga", 0.3393, 0.1673, 0.0014], ["Ga", 0.5015, 0.5035, 0.0006], ["Ga", 0.672, 0.8378, 0.0002], ["Ga", 0.5033, 0.0044, 0.9989], ["Ga", 0.6674, 0.3337, 0.9994], ["Ga", 0.8343, 0.6657, 0.9985], ["Ga", 0.8389, 0.1685, 0.997], ["N", 0.1737, 0.667, 0.0147], ["N", 0.3386, 0.0021, 0.0144], ["N", 0.1693, 0.1656, 0.0129], ["N", 0.3325, 0.5012, 0.0133], ["N", 0.5013, 0.8355, 0.0119], ["N", 0.5042, 0.337, 0.0135], ["N", 0.6706, 0.6693, 0.0136], ["N", 0.839, 0.0057, 0.0131], ["N", 0.6727, 0.169, 0.0118], ["N", 0.8349, 0.4986, 0.0131], ["N", 0.9996, 0.8309, 0.0138], ["N", 0.0054, 0.3349, 0.0116], ["Ga", 0.1696, 0.6684, 0.0547], ["Ga", 0.3344, 0.0004, 0.054], ["Ga", 0.1666, 0.1659, 0.0533], ["Ga", 0.333, 0.5005, 0.0534], ["Ga", 0.5, 0.8336, 0.0528], ["Ga", 0.5004, 0.3341, 0.0537], ["Ga", 0.6676, 0.6674, 0.0534], ["Ga", 0.8344, 0.0008, 0.0531], ["Ga", 0.6676, 0.1665, 0.0528], ["Ga", 0.8317, 0.5003, 0.0541], ["Ga", 0.9995, 0.8331, 0.0534], ["Ga", 0.0005, 0.3312, 0.0536], ["N", 0.0, 0.5, 0.0668], ["N", 0.1667, 0.8333, 0.0668], ["N", 0.0, 0.0, 0.0668], ["N", 0.1667, 0.3333, 0.0668], ["N", 0.3333, 0.6667, 0.0668], ["N", 0.3333, 0.1667, 0.0668], ["N", 0.5, 0.5, 0.0668], ["N", 0.6667, 0.8333, 0.0668], ["N", 0.5, 0.0, 0.0668], ["N", 0.6667, 0.3333, 0.0668], ["N", 0.8333, 0.6667, 0.0668], ["N", 0.8333, 0.1667, 0.0668], ["Ga", 0.0, 0.5, 0.1073], ["Ga", 0.1667, 0.8333, 0.1073], ["Ga", 0.0, 0.0, 0.1073], ["Ga", 0.1667, 0.3333, 0.1073], ["Ga", 0.3333, 0.6667, 0.1073], ["Ga", 0.3333, 0.1667, 0.1073], ["Ga", 0.5, 0.5, 0.1073], ["Ga", 0.6667, 0.8333, 0.1073], ["Ga", 0.5, 0.0, 0.1073], ["Ga", 0.6667, 0.3333, 0.1073], ["Ga", 0.8333, 0.6667, 0.1073], ["Ga", 0.8333, 0.1667, 0.1073], ["N", 0.1667, 0.6667, 0.1205], ["N", 0.3333, 1.0, 0.1205], ["N", 0.1667, 0.1667, 0.1205], ["N", 0.3333, 0.5, 0.1205], ["N", 0.5, 0.8333, 0.1205], ["N", 0.5, 0.3333, 0.1205], ["N", 0.6667, 0.6667, 0.1205], ["N", 0.8333, 1.0, 0.1205], ["N", 0.6667, 0.1667, 0.1205], ["N", 0.8333, 0.5, 0.1205], ["N", 0.0, 0.8333, 0.1205], ["N", 1.0, 0.3333, 0.1205], ["Ga", 0.1667, 0.6667, 0.1609], ["Ga", 0.3333, 1.0, 0.1609], ["Ga", 0.1667, 0.1667, 0.1609], ["Ga", 0.3333, 0.5, 0.1609], ["Ga", 0.5, 0.8333, 0.1609], ["Ga", 0.5, 0.3333, 0.1609], ["Ga", 0.6667, 0.6667, 0.1609], ["Ga", 0.8333, 1.0, 0.1609], ["Ga", 0.6667, 0.1667, 0.1609], ["Ga", 0.8333, 0.5, 0.1609], ["Ga", 0.0, 0.8333, 0.1609], ["Ga", 1.0, 0.3333, 0.1609], ["N", 0.0, 0.5, 0.1741], ["N", 0.1667, 0.8333, 0.1741], ["N", 0.0, 0.0, 0.1741], ["N", 0.1667, 0.3333, 0.1741], ["N", 0.3333, 0.6667, 0.1741], ["N", 0.3333, 0.1667, 0.1741], ["N", 0.5, 0.5, 0.1741], ["N", 0.6667, 0.8333, 0.1741], ["N", 0.5, 0.0, 0.1741], ["N", 0.6667, 0.3333, 0.1741], ["N", 0.8333, 0.6667, 0.1741], ["N", 0.8333, 0.1667, 0.1741], ["Ga", 0.0, 0.5, 0.2145], ["Ga", 0.1667, 0.8333, 0.2145], ["Ga", 0.0, 0.0, 0.2145], ["Ga", 0.1667, 0.3333, 0.2145], ["Ga", 0.3333, 0.6667, 0.2145], ["Ga", 0.3333, 0.1667, 0.2145], ["Ga", 0.5, 0.5, 0.2145], ["Ga", 0.6667, 0.8333, 0.2145], ["Ga", 0.5, 0.0, 0.2145], ["Ga", 0.6667, 0.3333, 0.2145], ["Ga", 0.8333, 0.6667, 0.2145], ["Ga", 0.8333, 0.1667, 0.2145], ["N", 0.1667, 0.6667, 0.2277], ["N", 0.3333, 1.0, 0.2277], ["N", 0.1667, 0.1667, 0.2277], ["N", 0.3333, 0.5, 0.2277], ["N", 0.5, 0.8333, 0.2277], ["N", 0.5, 0.3333, 0.2277], ["N", 0.6667, 0.6667, 0.2277], ["N", 0.8333, 1.0, 0.2277], ["N", 0.6667, 0.1667, 0.2277], ["N", 0.8333, 0.5, 0.2277], ["N", 0.0, 0.8333, 0.2277], ["N", 1.0, 0.3333, 0.2277], ["H", 0.3333, 1.0, 0.2488], ["H", 0.1667, 0.1667, 0.2488], ["H", 0.3333, 0.5, 0.2488], ["H", 0.5, 0.8333, 0.2488], ["H", 0.6667, 0.6667, 0.2488], ["H", 0.6667, 0.1667, 0.2488], ["H", 0.8333, 0.5, 0.2488], ["H", 0.0, 0.8333, 0.2488], ["H", 1.0, 0.3333, 0.2488], ["Sc", 0.3624, 0.9845, 0.8248], ["Ga", 0.5704, 0.8926, 0.8043], ["O", 0.7069, 0.8535, 0.8044], ["Sc", 0.6412, 0.134, 0.7513], ["N", 0.2806, 0.3229, 0.6586], ["O", 0.6759, 0.8247, 0.6198], ["Ga", 0.8404, 0.3438, 0.6999], ["Ga", 0.7157, 0.7658, 0.7001], ["O", 0.2855, 0.9878, 0.782], ["O", 0.7816, 0.8466, 0.9155], ["O", 0.0729, 0.7275, 0.8085], ["O", 0.1287, 0.0266, 0.6624], ["O", 0.0046, 0.4853, 0.7142], ["Sc", 0.8519, 0.4677, 0.8754], ["Ga", 0.3425, 0.4151, 0.8504], ["O", 0.4596, 0.5569, 0.9148], ["Ga", 0.9823, 0.309, 0.6339], ["Ga", 0.794, 0.4865, 0.9389], ["N", 0.8718, 0.4078, 0.9154], ["O", 0.6002, 0.581, 0.7164], ["O", 0.0689, 0.8471, 0.7061], ["Ga", 0.1036, 0.8237, 0.7761], ["Ga", 0.3252, 0.4768, 0.6333], ["O", 0.5087, 0.1586, 0.6584], ["N", 0.8316, 0.6545, 0.9592], ["O", 0.0037, 0.9099, 0.7655], ["O", 0.016, 0.9464, 0.872], ["O", 0.0279, 0.4906, 0.8586], ["O", 0.8429, 0.9145, 0.7213], ["Sc", 0.4231, 0.6414, 0.7254], ["O", 0.5967, 0.4538, 0.6607], ["N", 0.8135, 0.8024, 0.6651], ["Sc", 0.4933, 0.8031, 0.6454], ["O", 0.5736, 0.8147, 0.7028], ["Ga", 0.5011, 0.1779, 0.9432], ["O", 0.3602, 0.7842, 0.8062], ["Ga", 0.6687, 0.1618, 0.6374], ["O", 0.1912, 0.8373, 0.6164], ["N", 0.785, 0.1637, 0.7154], ["O", 0.5484, 0.251, 0.7547], ["Ga", 0.0703, 0.1196, 0.8898], ["N", 0.2643, 0.6964, 0.7316], ["Ga", 0.1843, 0.151, 0.9478], ["O", 0.7158, 0.5584, 0.9101], ["Ga", 0.8353, 0.9733, 0.6426], ["O", 0.5415, 0.9382, 0.7669], ["O", 0.9908, 0.0153, 0.6167], ["Sc", 0.8717, 0.7651, 0.8931], ["Ga", 0.2683, 0.2886, 0.7292], ["O", 0.1507, 0.434, 0.9158], ["Sc", 0.8972, 0.9783, 0.7932], ["N", 0.0945, 0.1443, 0.7174], ["N", 0.3652, 0.3357, 0.7619], ["O", 0.2907, 0.5554, 0.853], ["Ga", 0.1414, 0.4353, 0.8775], ["O", 0.2062, 0.1157, 0.9116], ["Sc", 0.027, 0.825, 0.8398], ["Ga", 0.4434, 0.4458, 0.6818], ["Ga", 0.9534, 0.3031, 0.9278], ["Ga", 0.9416, 0.2713, 0.7876], ["O", 0.6553, 0.3082, 0.6162], ["O", 0.3545, 0.916, 0.9125], ["Ga", 0.353, 0.9919, 0.6348], ["O", 0.2, 0.3258, 0.9603], ["N", 0.3388, 0.1498, 0.6175], ["Ga", 0.3193, 0.5043, 0.9415], ["Ga", 0.5683, 0.4044, 0.7332], ["O", 0.0632, 0.0067, 0.8181], ["Ga", 0.5027, 0.3142, 0.6335], ["Ga", 0.9109, 0.1124, 0.7273], ["Ga", 0.1795, 0.685, 0.638], ["O", 0.4886, 0.0149, 0.9604], ["N", 0.3237, 0.642, 0.6212], ["O", 0.0401, 0.7956, 0.9117], ["Ga", 0.0958, 0.5434, 0.7501], ["N", 0.0143, 0.4911, 0.6207], ["Ga", 0.015, 0.8137, 0.9492], ["O", 0.3496, 0.1732, 0.9627], ["Ga", 0.3247, 0.8394, 0.9463], ["Ga", 0.0065, 0.8318, 0.6685], ["Ga", 0.1046, 0.1853, 0.8302], ["Ga", 0.3927, 0.192, 0.7787], ["Ga", 0.6346, 0.0036, 0.6972], ["O", 0.5091, 0.0481, 0.7136], ["N", 0.1075, 0.4288, 0.7766], ["O", 0.6942, 0.8564, 0.9627], ["O", 0.9431, 0.1384, 0.9122], ["Ga", 0.6555, 0.2181, 0.8194], ["O", 0.3308, 0.669, 0.9589], ["O", 0.821, 0.167, 0.6159], ["O", 0.4821, 0.4714, 0.6152], ["N", 0.149, 0.2708, 0.8651], ["Ga", 0.5245, 0.4465, 0.9009], ["O", 0.6704, 0.0061, 0.6591], ["O", 0.514, 0.0003, 0.6164], ["Ga", 0.0223, 0.9461, 0.7289], ["O", 0.9405, 0.1615, 0.8158], ["O", 0.8683, 0.1722, 0.959], ["Sc", 0.6533, 0.6795, 0.9409], ["O", 0.6564, 0.3309, 0.9609], ["O", 0.4187, 0.2855, 0.7065], ["O", 0.2044, 0.8234, 0.8534], ["O", 0.8039, 0.6141, 0.6206], ["O", 0.4978, 0.6232, 0.6604], ["O", 0.4085, 0.6227, 0.7669], ["O", 0.8262, 0.3353, 0.6606], ["O", 0.362, 0.0789, 0.8604], ["Ga", 0.1228, 0.1833, 0.679], ["O", 0.3161, 0.4533, 0.7094], ["Sc", 0.2273, 0.9476, 0.8922], ["Ga", 0.6702, 0.6383, 0.6427], ["O", 0.1474, 0.3118, 0.6145], ["O", 0.3437, 0.8464, 0.6578], ["Ga", 0.8868, 0.5208, 0.6429], ["O", 0.0322, 0.6753, 0.7507], ["N", 0.1655, 0.8094, 0.9642], ["O", 0.6829, 0.3582, 0.7089], ["O", 0.4909, 0.533, 0.9642], ["O", 0.7625, 0.2513, 0.7878], ["N", 0.0347, 0.6716, 0.6657], ["Ga", 0.3625, 0.7751, 0.7665], ["Ga", 0.854, 0.9978, 0.9419], ["Ga", 0.176, 0.1502, 0.6303], ["N", 0.4969, 0.4144, 0.8633], ["O", 0.5159, 0.2656, 0.9089], ["Sc", 0.1851, 0.6523, 0.8346], ["O", 0.2705, 0.3425, 0.8145], ["N", 0.0125, 0.9915, 0.9594], ["O", 0.9665, 0.164, 0.6592], ["Ga", 0.519, 0.1974, 0.6955], ["O", 0.6894, 0.3007, 0.8537], ["O", 0.4795, 0.1988, 0.8114], ["Ga", 0.5056, 0.2508, 0.8675], ["Ga", 0.0984, 0.692, 0.7095], ["Ga", 0.2867, 0.4375, 0.7814], ["O", 0.8925, 0.1129, 0.7644], ["O", 0.8835, 0.6565, 0.8599], ["O", 0.5659, 0.0246, 0.8265]]}, "structure_after_r2scan": {"lattice_angstrom": [[9.567, 5.524, 0.0], [-9.567, 5.524, 0.0], [0.0, 0.0, 48.425]], "sites_fractional": [["Ga", 0.0006, 0.4976, 0.5813], ["Ga", 0.166, 0.8319, 0.5786], ["Ga", 0.993, 0.9964, 0.5791], ["Ga", 0.1606, 0.3282, 0.5762], ["Ga", 0.3272, 0.6616, 0.5819], ["Ga", 0.334, 0.162, 0.5785], ["Ga", 0.495, 0.495, 0.5774], ["Ga", 0.6639, 0.8306, 0.5809], ["Ga", 0.4991, 0.9972, 0.5782], ["Ga", 0.6652, 0.3295, 0.5783], ["Ga", 0.8277, 0.6574, 0.582], ["Ga", 0.8282, 0.164, 0.5776], ["N", 0.1642, 0.6636, 0.5664], ["N", 0.3327, 0.9964, 0.5651], ["N", 0.1641, 0.1608, 0.5657], ["N", 0.329, 0.4978, 0.5657], ["N", 0.4966, 0.8273, 0.5672], ["N", 0.4991, 0.3305, 0.5652], ["N", 0.6658, 0.6645, 0.5674], ["N", 0.8273, 0.9961, 0.566], ["N", 0.6633, 0.1635, 0.5649], ["N", 0.8335, 0.4974, 0.5669], ["N", 0.9936, 0.8276, 0.5678], ["N", 0.9949, 0.3309, 0.5653], ["Ga", 0.1666, 0.6658, 0.5263], ["Ga", 0.3334, 0.9996, 0.5253], ["Ga", 0.1665, 0.1656, 0.5255], ["Ga", 0.333, 0.5009, 0.5256], ["Ga", 0.4993, 0.8319, 0.5265], ["Ga", 0.5, 0.3328, 0.5253], ["Ga", 0.6676, 0.6672, 0.5264], ["Ga", 0.8322, 0.9992, 0.5257], ["Ga", 0.666, 0.1663, 0.5251], ["Ga", 0.8342, 0.5004, 0.5264], ["Ga", 0.9987, 0.832, 0.5265], ["Ga", 0.999, 0.3339, 0.5254], ["N", 0.0, 0.5, 0.5126], ["N", 0.1667, 0.8333, 0.5126], ["N", 0.0, 0.0, 0.5126], ["N", 0.1667, 0.3333, 0.5126], ["N", 0.3333, 0.6667, 0.5126], ["N", 0.3333, 0.1667, 0.5126], ["N", 0.5, 0.5, 0.5126], ["N", 0.6667, 0.8333, 0.5126], ["N", 0.5, 0.0, 0.5126], ["N", 0.6667, 0.3333, 0.5126], ["N", 0.8333, 0.6667, 0.5126], ["N", 0.8333, 0.1667, 0.5126], ["Ga", 0.0, 0.5, 0.4721], ["Ga", 0.1667, 0.8333, 0.4721], ["Ga", 0.0, 0.0, 0.4721], ["Ga", 0.1667, 0.3333, 0.4721], ["Ga", 0.3333, 0.6667, 0.4721], ["Ga", 0.3333, 0.1667, 0.4721], ["Ga", 0.5, 0.5, 0.4721], ["Ga", 0.6667, 0.8333, 0.4721], ["Ga", 0.5, 0.0, 0.4721], ["Ga", 0.6667, 0.3333, 0.4721], ["Ga", 0.8333, 0.6667, 0.4721], ["Ga", 0.8333, 0.1667, 0.4721], ["N", 0.1667, 0.6667, 0.4589], ["N", 0.3333, 1.0, 0.4589], ["N", 0.1667, 0.1667, 0.4589], ["N", 0.3333, 0.5, 0.4589], ["N", 0.5, 0.8333, 0.4589], ["N", 0.5, 0.3333, 0.4589], ["N", 0.6667, 0.6667, 0.4589], ["N", 0.8333, 1.0, 0.4589], ["N", 0.6667, 0.1667, 0.4589], ["N", 0.8333, 0.5, 0.4589], ["N", 0.0, 0.8333, 0.4589], ["N", 1.0, 0.3333, 0.4589], ["Ga", 0.1667, 0.6667, 0.4185], ["Ga", 0.3333, 1.0, 0.4185], ["Ga", 0.1667, 0.1667, 0.4185], ["Ga", 0.3333, 0.5, 0.4185], ["Ga", 0.5, 0.8333, 0.4185], ["Ga", 0.5, 0.3333, 0.4185], ["Ga", 0.6667, 0.6667, 0.4185], ["Ga", 0.8333, 1.0, 0.4185], ["Ga", 0.6667, 0.1667, 0.4185], ["Ga", 0.8333, 0.5, 0.4185], ["Ga", 0.0, 0.8333, 0.4185], ["Ga", 1.0, 0.3333, 0.4185], ["N", 0.0, 0.5, 0.4053], ["N", 0.1667, 0.8333, 0.4053], ["N", 0.0, 0.0, 0.4053], ["N", 0.1667, 0.3333, 0.4053], ["N", 0.3333, 0.6667, 0.4053], ["N", 0.3333, 0.1667, 0.4053], ["N", 0.5, 0.5, 0.4053], ["N", 0.6667, 0.8333, 0.4053], ["N", 0.5, 0.0, 0.4053], ["N", 0.6667, 0.3333, 0.4053], ["N", 0.8333, 0.6667, 0.4053], ["N", 0.8333, 0.1667, 0.4053], ["Ga", 0.0, 0.5, 0.3649], ["Ga", 0.1667, 0.8333, 0.3649], ["Ga", 0.0, 0.0, 0.3649], ["Ga", 0.1667, 0.3333, 0.3649], ["Ga", 0.3333, 0.6667, 0.3649], ["Ga", 0.3333, 0.1667, 0.3649], ["Ga", 0.5, 0.5, 0.3649], ["Ga", 0.6667, 0.8333, 0.3649], ["Ga", 0.5, 0.0, 0.3649], ["Ga", 0.6667, 0.3333, 0.3649], ["Ga", 0.8333, 0.6667, 0.3649], ["Ga", 0.8333, 0.1667, 0.3649], ["N", 0.1667, 0.6667, 0.3517], ["N", 0.3333, 1.0, 0.3517], ["N", 0.1667, 0.1667, 0.3517], ["N", 0.3333, 0.5, 0.3517], ["N", 0.5, 0.8333, 0.3517], ["N", 0.5, 0.3333, 0.3517], ["N", 0.6667, 0.6667, 0.3517], ["N", 0.8333, 1.0, 0.3517], ["N", 0.6667, 0.1667, 0.3517], ["N", 0.8333, 0.5, 0.3517], ["N", 0.0, 0.8333, 0.3517], ["N", 1.0, 0.3333, 0.3517], ["H", 0.3333, 1.0, 0.3306], ["H", 0.1667, 0.1667, 0.3306], ["H", 0.3333, 0.5, 0.3306], ["H", 0.5, 0.8333, 0.3306], ["H", 0.6667, 0.6667, 0.3306], ["H", 0.6667, 0.1667, 0.3306], ["H", 0.8333, 0.5, 0.3306], ["H", 0.0, 0.8333, 0.3306], ["H", 1.0, 0.3333, 0.3306], ["Ga", 0.0056, 0.5071, 0.0063], ["Ga", 0.1693, 0.8365, 0.0014], ["Ga", 0.0014, 0.0006, 0.9992], ["Ga", 0.1747, 0.3368, 0.9993], ["Ga", 0.3378, 0.6714, 0.9983], ["Ga", 0.3392, 0.169, 0.0009], ["Ga", 0.5013, 0.5063, 0.0004], ["Ga", 0.6722, 0.8409, 0.0008], ["Ga", 0.5045, 0.0063, 0.0003], ["Ga", 0.6647, 0.3338, 0.9979], ["Ga", 0.8334, 0.6682, 0.9984], ["Ga", 0.8383, 0.1718, 0.9975], ["N", 0.1735, 0.6695, 0.0146], ["N", 0.3379, 0.0042, 0.0145], ["N", 0.1702, 0.169, 0.0129], ["N", 0.3332, 0.5048, 0.0134], ["N", 0.5019, 0.8372, 0.0128], ["N", 0.5038, 0.3391, 0.0131], ["N", 0.6703, 0.6716, 0.0137], ["N", 0.8396, 0.0092, 0.0134], ["N", 0.6734, 0.1728, 0.0122], ["N", 0.8333, 0.4995, 0.0124], ["N", 0.9991, 0.8339, 0.0137], ["N", 0.0057, 0.3376, 0.0119], ["Ga", 0.1695, 0.6685, 0.0545], ["Ga", 0.3341, 0.0008, 0.054], ["Ga", 0.1669, 0.1664, 0.0532], ["Ga", 0.3332, 0.501, 0.0533], ["Ga", 0.5, 0.8336, 0.0531], ["Ga", 0.5005, 0.3343, 0.0533], ["Ga", 0.6674, 0.6675, 0.0534], ["Ga", 0.8345, 0.0013, 0.0532], ["Ga", 0.6678, 0.1676, 0.0528], ["Ga", 0.8312, 0.5, 0.0536], ["Ga", 0.9992, 0.8334, 0.0534], ["Ga", 0.0006, 0.3318, 0.0535], ["N", 0.0, 0.5, 0.0668], ["N", 0.1667, 0.8333, 0.0668], ["N", 0.0, 0.0, 0.0668], ["N", 0.1667, 0.3333, 0.0668], ["N", 0.3333, 0.6667, 0.0668], ["N", 0.3333, 0.1667, 0.0668], ["N", 0.5, 0.5, 0.0668], ["N", 0.6667, 0.8333, 0.0668], ["N", 0.5, 0.0, 0.0668], ["N", 0.6667, 0.3333, 0.0668], ["N", 0.8333, 0.6667, 0.0668], ["N", 0.8333, 0.1667, 0.0668], ["Ga", 0.0, 0.5, 0.1073], ["Ga", 0.1667, 0.8333, 0.1073], ["Ga", 0.0, 0.0, 0.1073], ["Ga", 0.1667, 0.3333, 0.1073], ["Ga", 0.3333, 0.6667, 0.1073], ["Ga", 0.3333, 0.1667, 0.1073], ["Ga", 0.5, 0.5, 0.1073], ["Ga", 0.6667, 0.8333, 0.1073], ["Ga", 0.5, 0.0, 0.1073], ["Ga", 0.6667, 0.3333, 0.1073], ["Ga", 0.8333, 0.6667, 0.1073], ["Ga", 0.8333, 0.1667, 0.1073], ["N", 0.1667, 0.6667, 0.1205], ["N", 0.3333, 1.0, 0.1205], ["N", 0.1667, 0.1667, 0.1205], ["N", 0.3333, 0.5, 0.1205], ["N", 0.5, 0.8333, 0.1205], ["N", 0.5, 0.3333, 0.1205], ["N", 0.6667, 0.6667, 0.1205], ["N", 0.8333, 1.0, 0.1205], ["N", 0.6667, 0.1667, 0.1205], ["N", 0.8333, 0.5, 0.1205], ["N", 0.0, 0.8333, 0.1205], ["N", 1.0, 0.3333, 0.1205], ["Ga", 0.1667, 0.6667, 0.1609], ["Ga", 0.3333, 1.0, 0.1609], ["Ga", 0.1667, 0.1667, 0.1609], ["Ga", 0.3333, 0.5, 0.1609], ["Ga", 0.5, 0.8333, 0.1609], ["Ga", 0.5, 0.3333, 0.1609], ["Ga", 0.6667, 0.6667, 0.1609], ["Ga", 0.8333, 1.0, 0.1609], ["Ga", 0.6667, 0.1667, 0.1609], ["Ga", 0.8333, 0.5, 0.1609], ["Ga", 0.0, 0.8333, 0.1609], ["Ga", 1.0, 0.3333, 0.1609], ["N", 0.0, 0.5, 0.1741], ["N", 0.1667, 0.8333, 0.1741], ["N", 0.0, 0.0, 0.1741], ["N", 0.1667, 0.3333, 0.1741], ["N", 0.3333, 0.6667, 0.1741], ["N", 0.3333, 0.1667, 0.1741], ["N", 0.5, 0.5, 0.1741], ["N", 0.6667, 0.8333, 0.1741], ["N", 0.5, 0.0, 0.1741], ["N", 0.6667, 0.3333, 0.1741], ["N", 0.8333, 0.6667, 0.1741], ["N", 0.8333, 0.1667, 0.1741], ["Ga", 0.0, 0.5, 0.2145], ["Ga", 0.1667, 0.8333, 0.2145], ["Ga", 0.0, 0.0, 0.2145], ["Ga", 0.1667, 0.3333, 0.2145], ["Ga", 0.3333, 0.6667, 0.2145], ["Ga", 0.3333, 0.1667, 0.2145], ["Ga", 0.5, 0.5, 0.2145], ["Ga", 0.6667, 0.8333, 0.2145], ["Ga", 0.5, 0.0, 0.2145], ["Ga", 0.6667, 0.3333, 0.2145], ["Ga", 0.8333, 0.6667, 0.2145], ["Ga", 0.8333, 0.1667, 0.2145], ["N", 0.1667, 0.6667, 0.2277], ["N", 0.3333, 1.0, 0.2277], ["N", 0.1667, 0.1667, 0.2277], ["N", 0.3333, 0.5, 0.2277], ["N", 0.5, 0.8333, 0.2277], ["N", 0.5, 0.3333, 0.2277], ["N", 0.6667, 0.6667, 0.2277], ["N", 0.8333, 1.0, 0.2277], ["N", 0.6667, 0.1667, 0.2277], ["N", 0.8333, 0.5, 0.2277], ["N", 0.0, 0.8333, 0.2277], ["N", 1.0, 0.3333, 0.2277], ["H", 0.3333, 1.0, 0.2488], ["H", 0.1667, 0.1667, 0.2488], ["H", 0.3333, 0.5, 0.2488], ["H", 0.5, 0.8333, 0.2488], ["H", 0.6667, 0.6667, 0.2488], ["H", 0.6667, 0.1667, 0.2488], ["H", 0.8333, 0.5, 0.2488], ["H", 0.0, 0.8333, 0.2488], ["H", 1.0, 0.3333, 0.2488], ["Sc", 0.3596, 0.0035, 0.8252], ["Ga", 0.5657, 0.9091, 0.8051], ["O", 0.7046, 0.8735, 0.8056], ["Sc", 0.6391, 0.1499, 0.7518], ["N", 0.2766, 0.3301, 0.659], ["O", 0.6726, 0.8327, 0.62], ["Ga", 0.835, 0.3559, 0.7004], ["Ga", 0.7103, 0.7765, 0.7003], ["O", 0.2832, 0.007, 0.7827], ["O", 0.7803, 0.8593, 0.916], ["O", 0.0746, 0.7483, 0.8093], ["O", 0.1247, 0.0348, 0.6629], ["O", 0.996, 0.4999, 0.7153], ["Sc", 0.8477, 0.4853, 0.8759], ["Ga", 0.3409, 0.438, 0.8505], ["O", 0.4595, 0.5741, 0.9151], ["Ga", 0.9788, 0.3143, 0.634], ["Ga", 0.7824, 0.4892, 0.9386], ["N", 0.8697, 0.4198, 0.9154], ["O", 0.5929, 0.5909, 0.7164], ["O", 0.0597, 0.8546, 0.7064], ["Ga", 0.1031, 0.8425, 0.7768], ["Ga", 0.321, 0.4818, 0.6332], ["O", 0.5053, 0.167, 0.6588], ["N", 0.8285, 0.6606, 0.9592], ["O", 0.0006, 0.926, 0.7661], ["O", 0.0204, 0.9661, 0.873], ["O", 0.0263, 0.5123, 0.8593], ["O", 0.8368, 0.9242, 0.7218], ["Sc", 0.4183, 0.6528, 0.725], ["O", 0.5924, 0.4608, 0.661], ["N", 0.809, 0.8105, 0.6655], ["Sc", 0.4917, 0.8107, 0.6462], ["O", 0.5688, 0.8266, 0.7024], ["Ga", 0.484, 0.1677, 0.9396], ["O", 0.3566, 0.7997, 0.806], ["Ga", 0.6653, 0.1688, 0.6377], ["O", 0.1906, 0.8429, 0.6163], ["N", 0.7807, 0.1755, 0.7155], ["O", 0.5465, 0.2659, 0.7556], ["Ga", 0.069, 0.1409, 0.8896], ["N", 0.2614, 0.7103, 0.7318], ["Ga", 0.1824, 0.1611, 0.9481], ["O", 0.7171, 0.5739, 0.9096], ["Ga", 0.8325, 0.98, 0.6427], ["O", 0.5396, 0.9546, 0.7673], ["O", 0.9875, 0.021, 0.617], ["Sc", 0.8729, 0.783, 0.8933], ["Ga", 0.2624, 0.3003, 0.7295], ["O", 0.1483, 0.4465, 0.9164], ["Sc", 0.8942, 0.9959, 0.7938], ["N", 0.0893, 0.1541, 0.7178], ["N", 0.3653, 0.3528, 0.7617], ["O", 0.2893, 0.5777, 0.8541], ["Ga", 0.1377, 0.4543, 0.878], ["O", 0.2056, 0.138, 0.9114], ["Sc", 0.0267, 0.844, 0.8403], ["Ga", 0.4387, 0.4546, 0.6822], ["Ga", 0.948, 0.3133, 0.9277], ["Ga", 0.9386, 0.2873, 0.7872], ["O", 0.6515, 0.3133, 0.6164], ["O", 0.3674, 0.9872, 0.9184], ["Ga", 0.3506, 0.9986, 0.635], ["O", 0.2009, 0.3357, 0.9607], ["N", 0.3353, 0.1553, 0.618], ["Ga", 0.3182, 0.5154, 0.9415], ["Ga", 0.5596, 0.4149, 0.734], ["O", 0.0603, 0.0254, 0.8189], ["Ga", 0.4997, 0.32, 0.6339], ["Ga", 0.9051, 0.1224, 0.7274], ["Ga", 0.1771, 0.6922, 0.6382], ["O", 0.4919, 0.0169, 0.9626], ["N", 0.3204, 0.6475, 0.6216], ["O", 0.0446, 0.8142, 0.9117], ["Ga", 0.0931, 0.5593, 0.7507], ["N", 0.0115, 0.4962, 0.6211], ["Ga", 0.0123, 0.8208, 0.9493], ["O", 0.3443, 0.1731, 0.9624], ["Ga", 0.3287, 0.8603, 0.948], ["Ga", 0.0017, 0.8393, 0.6688], ["Ga", 0.1034, 0.2059, 0.8303], ["Ga", 0.3906, 0.2091, 0.7793], ["Ga", 0.629, 0.0159, 0.6975], ["O", 0.5043, 0.0607, 0.7141], ["N", 0.1056, 0.4438, 0.7765], ["O", 0.6954, 0.8643, 0.9635], ["O", 0.9399, 0.1503, 0.9125], ["Ga", 0.6532, 0.2357, 0.8195], ["O", 0.3328, 0.6808, 0.9591], ["O", 0.8176, 0.1727, 0.6162], ["O", 0.477, 0.4752, 0.6154], ["N", 0.1468, 0.292, 0.8651], ["Ga", 0.5244, 0.465, 0.9003], ["O", 0.6657, 0.0155, 0.6595], ["O", 0.5106, 0.007, 0.6167], ["Ga", 0.0163, 0.9559, 0.7294], ["O", 0.9391, 0.1811, 0.8159], ["O", 0.8666, 0.1815, 0.9594], ["Sc", 0.6524, 0.6903, 0.9412], ["O", 0.6465, 0.3284, 0.9595], ["O", 0.413, 0.2952, 0.707], ["O", 0.2039, 0.8424, 0.8548], ["O", 0.8005, 0.6195, 0.621], ["O", 0.4954, 0.6308, 0.6607], ["O", 0.4066, 0.6382, 0.7664], ["O", 0.8212, 0.3441, 0.6611], ["O", 0.3571, 0.0986, 0.8604], ["Ga", 0.1184, 0.1906, 0.6795], ["O", 0.3096, 0.4636, 0.7095], ["Sc", 0.2234, 0.9743, 0.8923], ["Ga", 0.6678, 0.6454, 0.6434], ["O", 0.1441, 0.3168, 0.6147], ["O", 0.3412, 0.8532, 0.6582], ["Ga", 0.8845, 0.5273, 0.6432], ["O", 0.0346, 0.6944, 0.7517], ["N", 0.1608, 0.8115, 0.9642], ["O", 0.6776, 0.37, 0.7095], ["O", 0.4907, 0.5408, 0.9643], ["O", 0.7592, 0.2664, 0.7878], ["N", 0.0319, 0.6806, 0.6657], ["Ga", 0.3617, 0.7914, 0.7663], ["Ga", 0.8534, 0.0089, 0.9423], ["Ga", 0.1734, 0.1572, 0.6307], ["N", 0.4945, 0.4352, 0.8627], ["O", 0.5157, 0.2864, 0.9078], ["Sc", 0.1826, 0.6717, 0.8355], ["O", 0.2688, 0.3636, 0.8145], ["N", 0.0115, 0.9998, 0.9595], ["O", 0.9627, 0.1711, 0.6594], ["Ga", 0.5156, 0.2101, 0.6958], ["O", 0.6875, 0.32, 0.8536], ["O", 0.4774, 0.2175, 0.8121], ["Ga", 0.5029, 0.2714, 0.8669], ["Ga", 0.0965, 0.705, 0.7099], ["Ga", 0.2857, 0.455, 0.7811], ["O", 0.8884, 0.1275, 0.7645], ["O", 0.8831, 0.6765, 0.86], ["O", 0.5617, 0.0425, 0.8269]]}, "definitions": "The barrier for holes is the channel's valence edge less the insulator's, and that for electrons is the insulator's conduction edge less the channel's. By our own rule, the glass's valence edge passes over one filled level for every 20 anions, which in oxides usually puts it 0.2 to 0.7 eV under the highest, and with nitrogen can put it further. Its conduction edge passes over up to as many empty levels that are spread over fewer than ten atoms.", "run_times": ["r²SCAN and HSE06 on the channel's crystal (4 atoms): 11 s on 16 vCPUs (Intel Xeon).", "melt, quench and vibrations of the glass with PET-MAD, 6 runs (123 atoms): 2,432 to 2,554 s each on 4 vCPUs (AMD EPYC).", "r²SCAN relaxation of the glass in the DFT code, 6 runs (123 atoms): 121 to 533 s each on 16 vCPUs (AMD EPYC, Intel Xeon).", "levels of the glass in the DFT code, once with HSE06 and twice with dielectric-dependent PBE0, 6 runs (123 atoms): 465 to 998 s each on 16 vCPUs (AMD EPYC, Intel Xeon).", "melt and quench of the insulator on the channel with PET-MAD, 10 runs (306 atoms): 738 to 1,969 s each on 16 vCPUs (AMD EPYC, Intel Xeon).", "r²SCAN relaxation of the stack in the DFT code, 10 runs (396 atoms): 461 to 1,216 s each on 16 vCPUs (AMD EPYC, Intel Xeon)."]}